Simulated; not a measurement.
{"formula": "Mg2Cd2Te3Se", "space_group": "C2", "property": "point defect", "of": {"defect": "F on Te's site", "site": ["Te", "2a", 0, 0.2572, 0]}, "method": {"name": "HSE06 supercell at one k-point, with the atoms held where r²SCAN+rVV10 left them after a search in PBEsol, and corrected for its size", "program": "VASP 6.6.1, with our DFT code for the band gap and the permittivities, and pydefect 0.10.1 for the correction"}, "notes": ["Charges from +1 to −1 were calculated, in a supercell of 48 atoms whose images lie 11.9 Å apart. There, at one mean-value k-point, away from Γ, VASP relaxed twelve defect structures with PBEsol, and then, with r²SCAN+rVV10, the best at each charge that the defect held. A relaxation stops, often at its first step in the second functional, once it is predicted to gain under 4 meV more in the first or 8 meV in the second, and that gain is counted. One that runs out of steps may have up to 50 meV left. The size correction (after Kumagai and Oba) uses a static permittivity of 8.5 to 8.6 by axis. Of two sites it is on the one that is lowest at a charge of +1, by 0.21 eV in PBEsol. Its other charges were started only there, and on another site its levels may differ.", "Only the nearest neighbours are listed, so longer bonds may be left out.", "The remaining notes are on the crystal's structure and ground state.", "The gap in r²SCAN+rVV10 is typically 20 to 30% too narrow, by our tests.", "With spin–orbit coupling a gap in r²SCAN+rVV10 is usually too narrow, so it needn't be nearer the real one than the gap without."], "structure": {"cell": {"a": 14.217, "b": 6.359, "c": 6.354, "beta": 116.51}, "sites": [["Mg", "4c", 0.1182, 0, 0.3837], ["Cd", "4c", 0.1219, 0.5252, 0.8632], ["Te", "2a", 0, 0.2572, 0], ["Te", "4c", 0.2498, 0.2652, 0.7406], ["Se", "2b", 0, 0.77, 0.5]], "relaxed_in": "r²SCAN+rVV10", "starting_structure": "a calculated one from the Open Quantum Materials Database"}, "values": {"host_band_gap_eV": 2.32, "stable_charges": [1, -1], "transition_levels": [{"charges": "+1/-1", "above_valence_band_eV": 1.75, "below_conduction_band_eV": 0.57}]}, "ground_state": {"method": "r²SCAN+rVV10", "program": "our DFT code", "energy_above_hull_meV_per_atom": 42, "magnetic_order": "none"}, "notes_on_the_results": {"notes": ["VASP then ran HSE06 on four of the defect's structures and on the perfect cell, with the atoms held. Those are the states that were stable in r²SCAN or might become so, and the hybrid hasn't tested any other charge. The valence-band top is the perfect cell's highest level, moved by r²SCAN's step from its k-point to the true top, and the gap of 2.3 eV is HSE06's by our DFT code. These values leave out spin–orbit coupling, which narrows the ground state's gap by 0.20 eV.", "As the Fermi level rises through the gap, the defect's charge goes from +1 to −1. (+1/−1) lies 1.75 eV above the valence-band top and 0.57 eV below the conduction-band bottom. It takes more than one electron at once (negative U), and there the charge 0 lies 0.45 eV higher.", "Counting from the valence-band top, the study from r²SCAN+rVV10's energies, in the same gap, has (+1/−1) at 1.56 eV.", "At a charge of +1, it has 2 Mg at 1.91 Å, where Te had 2 Mg at 2.79 Å and 2 Cd at 2.83 Å (of which 2 Cd are now 4.33 to 4.47 Å away), and lies 1.2 Å off the site, and 2 Cd atoms have moved 0.7 to 0.8 Å away from the defect's site. At a charge of −1, it has 2 Mg at 1.91 Å, where Te had 2 Mg at 2.79 Å and 2 Cd at 2.83 Å (of which 2 Cd are now 3.41 to 3.45 Å away), and lies 1.5 Å off the site, and 2 Cd atoms have moved 0.8 to 0.9 Å towards the defect's site."], "on_the_method": {"known_error": "Twenty donors' levels were 0.13 eV from measured ones on average, but the eight deeper than 0.1 eV were 0.3 off and the worst 1.2."}}, "run_times": {"this_property": ["Our DFT code, r²SCAN single point, 2 runs (8 atoms): 16 s (32 k-points) and 25 s (147 k-points) on 4 vCPUs (Intel Xeon).", "Our DFT code, r²SCAN single point with band energies, 2 runs (8 atoms, 32 k-points): 8 s (bands at 5 k-points) and 28 s (bands at 85 k-points) on 4 vCPUs (Intel Xeon 6975P-C).", "Our DFT code, HSE06 single point (8 atoms, 32 k-points): 58 s on 16 vCPUs (AMD EPYC).", "Our DFT code, r²SCAN single point with band energies (8 atoms, 75 k-points, bands at 4 k-points): 17 s on 4 vCPUs (AMD EPYC).", "Our DFT code, r²SCAN DFPT Γ-point phonons, permittivity and Born charges with their ground state (8 atoms, 60 k-points, 6×6×6 k-mesh for the density and further k-points of its own for the field's response): 1.8 min on 16 vCPUs (AMD EPYC).", "pydefect, finite-size charge corrections, 19 runs: 2 to 3 s each on 4 vCPUs (AMD EPYC), summing to 55 s.", "Its runs, timed or not, include those on the perfect crystal, and the semilocal search for the defect's structures."]}}